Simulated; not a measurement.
{"formula": "KNa2YSi6O15", "space_group": "Imma", "property": "point defect", "of": {"defect": "Ni on Y's site"}, "method": {"name": "r²SCAN supercell at one k-point, searched from several starting structures in PBEsol, corrected for its size, and set against HSE06's band edges", "program": "VASP 6.6.1, with our DFT code for the band edges and the permittivity, and pydefect 0.10.1 for the correction", "known_error": "Twenty-nine levels of Ti to Cu, nearly all in tetrahedral semiconductors, were 0.2 eV from measured ones on average, but both in gaps of over 3.5 eV were 0.8 too high; formation energies were 0.5 eV off for Schottky and Frenkel pairs, nearly all in halides, and a like calculation of neutral oxygen vacancies was 0.8 eV off."}, "notes": ["Charges from +1 to −3 were calculated, in a supercell of 100 atoms whose images lie 10.1 Å apart. There, at one mean-value k-point, away from Γ, VASP relaxed 27 defect structures with PBEsol, and then, with r²SCAN, the best at each charge that the defect held. A relaxation stops, often at its first step in the second functional, once it is predicted to gain under 4 meV more in the first or 8 meV in the second, and that gain is counted. One that runs out of steps may have up to 50 meV left. The size correction (after Kumagai and Oba) uses a static permittivity of 5.8 to 7.6 by axis.", "Only the nearest neighbours are listed, so longer bonds may be left out.", "The remaining notes are on the crystal's structure and ground state.", "The gap in r²SCAN is typically 20 to 30% too narrow, by our tests."], "caution": "Some of these results are doubtful; see the notes after them.", "structure": {"cell": {"a": 8.567, "b": 14.973, "c": 10.611}, "sites": [["K", "4e", 0, 0.25, 0.1803], ["Na", "8g", 0.25, 0.508, 0.25], ["Y", "4a", 0, 0, 0], ["Si", "8h", 0, 0.15, 0.7154], ["Si", "16j", 0.1722, 0.1456, 0.4686], ["O", "4e", 0, 0.25, 0.7749], ["O", "8h", 0, 0.0724, 0.8163], ["O", "8h", 0, 0.1202, 0.408], ["O", "8i", 0.2043, 0.25, 0.429], ["O", "16j", 0.1526, 0.1391, 0.6218], ["O", "16j", 0.1906, 0.0862, 0.0847]], "relaxed_in": "r²SCAN", "starting_structure": "a calculated one from the Materials Project"}, "values": {"stable_charges": null, "transition_levels": null, "formation_energy_with_fermi_level_at_valence_band_top_eV": null, "formation_energy_with_fermi_level_in_mid_gap_eV": null}, "ground_state": {"method": "r²SCAN", "program": "our DFT code", "energy_above_hull_meV_per_atom": 0, "magnetic_order": "none"}, "notes_on_the_results": {"notes": ["The band edges are HSE06's, by our DFT code, 6.7 eV apart. Aligned by the mean electrostatic potential, HSE06's valence-band top lies 0.84 eV below r²SCAN's, and its conduction-band bottom 0.28 eV above r²SCAN's, whose gap is 5.60 eV with the supercell's settings. Unless it is said below, a deep level stays put while those edges move, so its depth changes by that edge's shift.", "The defect's levels aren't settled, since at a charge of −3 a run didn't finish or didn't settle.", "The study goes on without counting those runs of the defect, so none of the numbers below is settled. As the Fermi level rises through the gap, the defect's charge goes from +1 to 0, then −1. (+1/0) lies 0.81 eV above the valence-band top and 5.90 eV below the conduction-band bottom. (0/−1) lies 1.95 eV above the valence-band top and 4.76 eV below the conduction-band bottom.", "At a charge of −1, with two unpaired electrons and 89% of the atoms' spin on one Ni, it has 6 O at 2.13 to 2.17 Å, where Y had 6 O at 2.23 to 2.27 Å. At a charge of 0, with three unpaired electrons and 72% of the atoms' spin on one Ni, it has 6 O at 2.05 to 2.11 Å, where Y had 6 O at 2.23 to 2.27 Å. At a charge of +1, it has 6 O at 1.95 to 2.02 Å, where Y had 6 O at 2.23 to 2.27 Å.", "Formation energy, not settled: 0.77 eV with the Fermi level in mid-gap (1.37 eV at the valence-band top and −2.59 eV at the conduction-band bottom), under the conditions of growth that favour the defect most, with chemical potentials, counted from the elements at 0 K, of −1.23 eV for Ni and −9.32 eV for Y, in equilibrium with O₂ gas at 1000 K and 1 bar, solid NiO from the Materials Project, solid SiO₂ from the Materials Project, solid K₂Si₇O₁₅ (structure by analogy) and solid Na₂Si₂O₅ from the Materials Project. Where the energy is below zero, the defect would form until it had moved the Fermi level.", "At a charge of 0 the defect can capture an electron from the conduction-band bottom, which frees 4.76 eV. Its luminescence isn't settled, since its levels aren't, so these numbers are only for information. The atoms then move, by 4.1 amu^½ Å in mass-weighted distance, and give 0.90 eV to phonons, so the emission peaks at 3.87 eV. Of that relaxation, 0.41 eV is the correction for the cell's size, mostly for the ions' polarisation beyond it. The motion and its forces are only those within the cell. By the forces that set off that motion, the phonons' mean energy is 97 meV, and so the Huang–Rhys factor is 9.2. That makes the band 0.69 eV wide at half its height in the cold, and 0.71 eV at 300 K. The two states' parabolas cross 4.2 eV up, which is the classical barrier to capture without light. Any error in HSE06's gap passes into these energies.", "At a charge of −3 at least one starting structure didn't settle, or rearranged the whole cell, and is left out. Where Ni has a partly filled d or f shell, its levels are less sure, since r²SCAN misplaces such a shell. The spin isn't settled, since with one unpaired electron the charge of 0 lies only about 0.02 eV higher than with three."]}, "run_times": {"this_property": ["Our DFT code, r²SCAN single point (50 atoms, 16 k-points): 23 s on 4 vCPUs (AMD EPYC).", "Our DFT code, HSE06 single point with band energies (50 atoms, 16 k-points, bands at 2 k-points): 3.1 min on 32 vCPUs (AMD EPYC).", "Our DFT code, r²SCAN single point with band energies (50 atoms, 36 k-points, bands at 4 k-points): 26 s on 16 vCPUs (AMD EPYC).", "Our DFT code, r²SCAN DFPT Γ-point phonons, permittivity and Born charges with their ground state (50 atoms, 16 k-points, further k-points of its own for the field's response): 2.2 min on 16 vCPUs (AMD EPYC).", "pydefect, finite-size charge corrections, 25 runs: 2 to 4 s each on 4 vCPUs, summing to 72 s.", "Its runs, timed or not, include those on the perfect crystal, and any on an element, but not those behind its hull of competing phases."]}}